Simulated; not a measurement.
{"formula": "Ba6NiAu2", "space_group": "Pnnm", "property": "relaxed structure and formation energy", "method": {"name": "r²SCAN", "program": "dft", "known_error": "On alloys and other crystals with few anions or none in our tests, it missed measured formation enthalpies by 0.05 eV per atom and volumes by 1.5% on average. Its competing phases and elements may have used any of our builds. Put on one zero, their energies agreed within 0.13 meV per atom in nine of ten, but about one magnetic run in fifty ended in another state."}, "notes": ["A learned potential took the relaxation's first steps, and DFT finished it. No distortion of lower symmetry was looked for, except any that an order of spins or orbitals brings, so the crystal may be unstable against one.", "The values with spin–orbit coupling rest on a further run, with no atom moved. All the others leave it out.", "The hull is built from a list of measured and predicted phases of these elements, in the same method. Most of those were relaxed by a learned potential and then loosely by DFT, which in a few left the potential's cell as it was.", "In our tests the cohesive energies of 22 transition metals missed by 0.4 eV per atom on average, and a compound carries its elements' errors in proportion.", "The states at the Fermi level are averaged over about 0.1 eV.", "A label such as Ba1 counts that element's sites, in the structure's order.", "The formation energy is relative to bcc Ba, ferromagnetic fcc Ni and fcc Au.", "Our list of phases has no other structure of this formula, so none was compared."], "structure": {"cell": {"a": 7.617, "b": 8.075, "c": 13.758}, "sites": [["Ba", "4g", 0.2219, 0.3226, 0], ["Ba", "8h", 0.234, 0.8399, 0.1599], ["Ni", "2a", 0, 0, 0], ["Au", "4f", 0, 0.5, 0.1767]], "relaxed_in": "r²SCAN", "before_relaxation": {"source": "a calculated one from the Alexandria database", "space_group": "Pnnm", "cell": {"a": 7.615, "b": 8.145, "c": 13.898}, "sites": [["Ba", "4g", 0.2259, 0.3232, 0], ["Ba", "8h", 0.2361, 0.8396, 0.1593], ["Ni", "2a", 0, 0, 0], ["Au", "4f", 0, 0.5, 0.1756]]}}, "values": {"formation_energy_eV_per_atom": -0.353, "energy_above_hull_meV_per_atom": 35, "cohesive_energy_eV_per_atom": 2.99, "band_gap_eV": 0.0, "states_at_fermi_level_per_eV_per_atom": 0.63, "unenhanced_sommerfeld_coefficient_mJ_per_K2_per_mol_of_atoms": 1.48, "density_g_per_cm3": 5.01, "volume_Å3_per_atom": 47.01, "magnetic_order": "none", "formation_energy_with_spin_orbit_eV_per_atom": -0.349, "band_gap_with_spin_orbit_eV": 0.0, "states_at_fermi_level_with_spin_orbit_per_eV_per_atom": 0.64, "dimensions_of_bonding": 3, "is_polar": false, "nearest_neighbours_Å": {"Ba–Ni": 3.11, "Ba–Au": 3.28}, "neighbours": {"Ba1": "1 Ni at 3.11 Å and 2 Au at 3.29 Å", "Ba2": "1 Ni at 3.11 Å and 2 Au at 3.28 and 3.29 Å", "Ni": "6 Ba at 3.11 Å [octahedron]", "Au": "6 Ba (2 at 3.28 and 4 at 3.29 Å) [octahedron, angles 82 to 94°]"}, "lowest_mixture_of_other_formulas": [{"formula": "Ba3Au", "space_group": "P6_322", "share_of_atoms": 0.889, "formation_energy_eV_per_atom": -0.436, "structure_is_from": "our own calculations"}, {"formula": "Ni", "share_of_atoms": 0.111}], "energy_above_that_mixture_meV_per_atom": 35}, "notes_on_the_results": {"notes": ["No lower state came from starting with parallel or opposed spins."]}, "run_times": {"relaxation_and_ground_state": ["The learned potential PET-OMat, first guess at the structure, which DFT may not use (18 atoms): 11 s on 4 vCPUs (AMD EPYC).", "r²SCAN single point, 2 runs (18 atoms): 33 s (48 k-points, light settings) and 76 s (18 k-points, spin-polarised) on 4 vCPUs (AMD EPYC).", "r²SCAN single point, 9 runs (18 atoms, 48 k-points, spin-polarised, light settings): 22 to 51 s each on 16 vCPUs (AMD EPYC), summing to 5.1 min.", "r²SCAN relaxation, 2 runs (18 atoms): 26 s (48 k-points, 4 steps) and 27 s (120 k-points, 2 steps) on 16 vCPUs.", "r²SCAN single point with band energies (18 atoms, 75 k-points, bands at 80 k-points): 43 s on 16 vCPUs (AMD EPYC).", "r²SCAN single point with density of states (18 atoms, 24 k-points, 192-point k-mesh for the density of states): 23 s on 16 vCPUs (AMD EPYC).", "r²SCAN+SOC single point with density of states (18 atoms, 24 k-points, 192-point k-mesh for the density of states): 73 s on 16 vCPUs (AMD EPYC).", "Together these used 2.4 vCPU-hours."]}}